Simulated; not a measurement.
{"title": "The resistivity that dilute Pd adds to TiSi2", "method": "Plane-wave PAW DFT in our DFT code, at 570 eV with a Fermi–Dirac smearing of 0.1 eV. In a small cell of 96 sites, r²SCAN relaxed each defect from one or more shaken starts with no symmetry, and the lowest end was searched for lower electronic and magnetic states in each functional but LAK, which is run without spin, and only where r²SCAN finds no moment. A moment that gains under 0.01 eV is dropped. That form, and up to two within 0.2 eV of it, were then relaxed with their symmetry held in a large cell of 192 sites at the crystal's own lattice, which chose between them. The resistivity is that of a lone defect in the infinite metal, to all orders in the large cell's self-consistent potential (on 3×3×3 k-points), and is averaged over its equivalent sites and orientations. One at.% is one defect for each 100 of the crystal's atoms. PBEsol, RPBE and LAK take the same structure, scaled to their own volume of the crystal. It's the cold, dilute limit, with no phonons, clusters or Kondo effect, and with no spin–orbit coupling unless that is named.", "our tests": "In our r²SCAN tests on about ten symmetric defects in six good metals, a denser mesh or a smearing of 0.04 eV changed the resistivity by at most 2%, and a cell of half the size by at most 4% (or 5% for one very weak scatterer). On 28 impurities' places, about twice as many fresh starts of the same kinds found nothing lower by more than about 0.01 eV, but other kinds of start often did. The functionals' spread is no bound on the error. Where H, B, C, N, O, F, P, S, Cl or Ar stands for a host atom, it was also searched from farther off that site. That found a lower form or pair at about one site in five, as their records say. Other guests had that search only in a few roomy hosts. About 600 of the searched sites also had a wider search in VASP, which led to a still lower form or pair at about 4% of them, so some of the rest probably have one too.", "lab check": "This method passed its lab check on elemental metals. The main method differed from the measured residual resistivities of 67 solutes and vacancies, in 12 elemental metals, by 30% on average, where our limit for passing is 35%. The 6 vacancies were off by a factor of 1.6 on average (5 too high), and the 12 solutes in cobalt by a factor of 1.6 on average (11 too low). The worst was a magnetic solute, too low by a factor of 4.9 in r²SCAN, but within a quarter in three other functionals. The main method differed from 6 less certain values, among them Ru's only two, by a factor of 2.3 on average. We found no measurement for Rh, Ir or a compound.", "host": {"formula": "TiSi2", "structure": "C54", "space group": "Fddd (70)", "a, b and c in r²SCAN, Å": [4.779, 8.229, 8.523]}, "defects": [{"defect": "Pd on the Ti site", "the added resistivity in the dilute limit, in µΩ·cm per at.%, as a mean over directions": {"r²SCAN": 39.4, "PBEsol": 39.0, "RPBE": 38.8, "LAK": 39.6}, "the methods' range, as % of their mean": 2, "that resistivity along each axis, in r²SCAN": {"a": 35.1, "b": 40.9, "c": 42.2}, "that resistivity from the small cell, in r²SCAN": {"relaxed": 39.7, "with the host's atoms left on their sites": 39.9}, "the relaxed defect, in r²SCAN": {"nearest atoms' distances from it, Å (and those of their sites in the perfect crystal)": ["4 Si at 2.57 (2.55)", "4 Si at 2.84 (2.74)", "2 Si at 2.91 (2.78)"], "largest move of a host atom, Å": 0.13, "swelling of the crystal at a fixed number of sites, Å³, from the stress": -0.7, "Bader charge, e": -0.63, "host atoms' median Bader charges, e": {"Ti": 1.25, "Si": -0.62}}, "search": {"starts": 1}}, {"defect": "Pd on the Si site", "the added resistivity in the dilute limit, in µΩ·cm per at.%, as a mean over directions": {"r²SCAN": 31.2, "PBEsol": 31.5, "RPBE": 30.9, "LAK": 30.8}, "the methods' range, as % of their mean": 2, "that resistivity along each axis, in r²SCAN": {"a": 28.2, "b": 30.2, "c": 35.2}, "that resistivity from the small cell, in r²SCAN": {"relaxed": 30.9, "with the host's atoms left on their sites": 31.5}, "the relaxed defect, in r²SCAN": {"nearest atoms' distances from it, Å (and those of their sites in the perfect crystal)": ["2 Si at 2.52 (2.51)", "1 Si at 2.58 (2.64)", "2 Ti at 2.65 (2.56)", "2 Si at 2.73 (2.81)", "2 Ti at 2.75 (2.72)", "1 Ti at 2.84 (2.81)", "2 Si at 3.14 (3.17)"], "largest move of a host atom, Å": 0.09, "swelling of the crystal at a fixed number of sites, Å³, from the stress": 6.1, "Bader charge, e": -0.91, "host atoms' median Bader charges, e": {"Ti": 1.25, "Si": -0.63}}, "search": {"starts": 1}}], "where it sits": {"about": "Each place's energy over the lowest one's, in eV, with any host atom that it replaces returned to the crystal. Vibrations are left out, and this doesn't say how much dissolves. The energies depend on the host's chemical potentials, and are given at the two outer bounds, where one of its own point defects costs nothing. A compound that forms a second phase first can stop an eV or more short of either. A functional is left out if those defects lack it, or if in it they would form by themselves. A place that is lowest at both bounds is lowest at any composition, and otherwise these don't settle it.", "at the bound that is rich in Ti": {"on the Ti site": {"r²SCAN": 1.29, "PBEsol": 1.24, "RPBE": 1.23}, "on the Si site": {"r²SCAN": 0.0, "PBEsol": 0.0, "RPBE": 0.0}}, "at the bound that is rich in Si": {"on the Ti site": {"r²SCAN": 0.0, "PBEsol": 0.0, "RPBE": 0.0}, "on the Si site": {"r²SCAN": 4.2, "PBEsol": 4.05, "RPBE": 3.82}}, "halfway between those": {"on the Ti site": {"r²SCAN": 0.0, "PBEsol": 0.0, "RPBE": 0.0}, "on the Si site": {"r²SCAN": 1.46, "PBEsol": 1.41, "RPBE": 1.3}}}, "series": ["The resistivity of Pd in place of an atom in conductors for wiring", "The resistivity of foreign atoms on the Ti site of TiSi2", "The resistivity of foreign atoms on the Si site of TiSi2"], "structures, in r²SCAN": {"crystal": {"primitive vectors, Å": [[2.3894, 4.1146, 0.0], [-2.3894, 4.1146, 0.0], [2.3894, 0.0, 4.2614]], "atoms, Å": ["Ti 1.1947 6.172 2.1307", "Ti 0 4.1146 0", "Si 1.1947 0.7206 2.1307", "Si 1.1947 3.394 2.1307", "Si 0 1.3367 0", "Si 0 6.8926 0"], "supercell, in primitive vectors": [[2, 0, 2], [-4, 2, 2], [2, -4, -2]]}, "Pd on the Ti site": {"place in the crystal, Å": [1.195, 6.172, 2.131], "nearest atoms, from there": ["Pd 0 0 0", "Si 1.203 -0.774 -2.131", "Si -1.203 0.774 -2.131", "Si 1.203 0.774 2.131", "Si -1.203 -0.774 2.131", "Si 2.463 -1.409 0.036", "Si 2.463 1.409 -0.036", "Si -2.463 -1.409 -0.036", "Si -2.463 1.409 0.036", "Si 0 2.913 0", "Si 0 -2.913 0", "Ti 1.186 2.08 -2.138", "Ti -1.186 -2.08 -2.138", "Ti 1.186 -2.08 2.138", "Ti -1.186 2.08 2.138", "Si -1.201 3.37 -2.134", "Si 1.201 3.37 2.134", "Si -1.201 -3.37 2.134", "Si 1.201 -3.37 -2.134", "Si -3.584 -0.705 -2.142", "Si -3.584 0.705 2.142", "Si 3.584 0.705 -2.142", "Si 3.584 -0.705 2.142", "Si -0.004 -1.321 -4.268", "Si 0.004 1.321 -4.268", "Si 0.004 -1.321 4.268", "Si -0.004 1.321 4.268"]}, "Pd on the Si site": {"place in the crystal, Å": [1.195, 0.721, 2.131], "nearest atoms, from there": ["Pd 0 0.035 0", "Si -1.18 0.613 -2.155", "Si 1.18 0.613 2.155", "Si 0 2.618 0", "Ti -1.225 -0.74 2.215", "Ti 1.225 -0.74 -2.215", "Si 2.327 -1.402 0.011", "Si -2.327 -1.402 -0.011", "Ti 2.416 1.348 -0.002", "Ti -2.416 1.348 0.002", "Ti 0 -2.805 0", "Si -1.174 2.023 2.134", "Si 1.174 2.023 -2.134", "Si -1.185 -2.05 -2.135", "Si 1.185 -2.05 2.135", "Ti -1.196 3.398 -2.126", "Ti 1.196 3.398 2.126", "Si -3.59 0.603 2.14", "Si 3.59 0.603 -2.14", "Ti 3.589 -0.727 2.134", "Ti -3.589 -0.727 -2.134", "Si -1.197 -3.504 2.132", "Si 1.197 -3.504 -2.132", "Ti -0.002 1.337 4.286", "Ti 0.002 1.337 -4.286", "Si 0.013 -1.437 4.293", "Si -0.013 -1.437 -4.293"]}}, "run_times": ["r²SCAN relaxation of the perfect crystal in our DFT code (6 atoms): 26 s on 8 vCPUs (AMD EPYC).", "r²SCAN relaxations from several starts, without symmetry, in our DFT code, 2 runs (96 atoms): 592 to 766 s each on 16 vCPUs (Intel Xeon 6975P-C).", "r²SCAN search for lower electronic states in our DFT code, 2 runs (96 atoms): 545 to 699 s each on 16 vCPUs (Intel Xeon, Intel Xeon 6975P-C).", "PBEsol stresses of the perfect crystal, for its volume, in our DFT code (6 atoms): 46 s on 8 vCPUs (AMD EPYC).", "PBEsol search for lower electronic states in our DFT code, 2 runs (96 atoms): 199 to 225 s each on 16 vCPUs (AMD EPYC).", "RPBE stresses of the perfect crystal, for its volume, in our DFT code (6 atoms): 32 s on 8 vCPUs (AMD EPYC).", "RPBE search for lower electronic states in our DFT code, 2 runs (96 atoms): 286 to 326 s each on 16 vCPUs (Intel Xeon, Intel Xeon 6975P-C).", "r²SCAN relaxation in our DFT code, 2 runs (192 atoms): 331 to 590 s each on 16 vCPUs (Intel Xeon).", "r²SCAN residual resistivity in our DFT code, 6 runs (96 to 192 atoms): 115 to 1,044 s each on 16 vCPUs (AMD EPYC, AMD EPYC 9755, Intel Xeon, Intel Xeon 6975P-C).", "PBEsol residual resistivity in our DFT code, 2 runs (192 atoms): 461 to 520 s each on 16 vCPUs (Intel Xeon, Intel Xeon 6975P-C).", "RPBE residual resistivity in our DFT code, 2 runs (192 atoms): 428 to 581 s each on 16 vCPUs (AMD EPYC 9755, Intel Xeon).", "LAK stresses of the perfect crystal, for its volume, in our DFT code (6 atoms): 49 s on 8 vCPUs (AMD EPYC).", "LAK residual resistivity in our DFT code, 2 runs (192 atoms): 396 to 769 s each on 16 vCPUs (Intel Xeon 6975P-C).", "r²SCAN single point on the perfect supercell in our DFT code, 2 runs (96 to 192 atoms): 23 to 41 s each on 16 vCPUs (AMD EPYC).", "PBEsol single point on the perfect supercell in our DFT code (192 atoms): 27 s on 16 vCPUs (AMD EPYC).", "RPBE single point on the perfect supercell in our DFT code (192 atoms): 26 s on 16 vCPUs (AMD EPYC).", "r²SCAN stresses of the perfect crystal, for its volume, in our DFT code (6 atoms): 47 s on 8 vCPUs (AMD EPYC)."]}